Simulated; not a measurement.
{"formula": "PdO2", "space_group": "P4_2/mnm", "property": "magnetic moments under pressure", "method": {"name": "r²SCAN, from cells of slightly less and more volume with the shape and atoms relaxed, at 0 K", "program": "dft", "known_error": "In our tests of r²SCAN on three strongly magnetic metals, the net moment's fall with pressure was within 12% of the measured one in two of them, but three times too small in YFe₂, and in 29 crystals whose d ln m/d ln V was 1 or more, another meta-GGA found no magnetic order in half, and typically differed by a factor of two in the rest."}, "notes": ["The remaining notes are on the crystal's structure and ground state.", "A real form can lie above another if it is made at high pressure or temperature. DFT can also misrank two forms, as r²SCAN puts rutile above anatase, and hcp Co above bcc.", "Without a U, r²SCAN can turn an insulating oxide or halide with moments into a metal.", "r²SCAN can give a metal moments that are too large, or that the real one lacks, and can choose the wrong order."], "caution": "Some of these results are doubtful; see the notes after them.", "values": {"log_moment_slope_with_log_volume": null, "hydrostatic_bulk_modulus_GPa": 210}, "structure": {"cell": {"a": 4.52, "c": 3.14}, "sites": [["Pd", "2a", 0, 0, 0], ["O", "4f", 0.3082, 0.3082, 0]], "relaxed_in": "r²SCAN", "starting_structure": "a calculated one from the Materials Project"}, "ground_state": {"method": "r²SCAN", "program": "dft", "energy_above_hull_meV_per_atom": 47, "magnetic_order": "ferromagnetic", "kind_of_order_is_decided_in_this_method": false}, "notes_on_the_results": {"notes": ["With 2% less and more volume (steps of 0.02 in ln V), and the shape and atoms relaxed, in the same magnetic order, the pressure changes by +4.44 and −3.96 GPa, which is a bulk modulus of 210 GPa. Each 1% of volume changes a by 0.40% and c by 0.20%.", "The moments are too weak for a slope, at 0.048 μB per atom. From the squeezed cell to the stretched one, the integral of the spin density's size is 0.000, 0.048 and 0.072 μB per atom.", "A small strain leads to a lower energy, so the structure may be unstable, and these results are for it with its symmetry kept.", "The remaining notes are on the crystal's structure and ground state.", "The crystal lies 47 meV per atom above another structure of this formula, one built by analogy with a form of PtO₂, in space group Pnnm.", "The magnetic order is undecided, since the lowest states are too close to rank with confidence."]}, "run_times": {"this_property": ["r²SCAN relaxation in a fixed cell, 6 runs (6 atoms, 1,408 k-points, spin-polarised): from 8 s (3 steps) to 15 s (2 steps) on 16 vCPUs (AMD EPYC), summing to 61 s."]}}